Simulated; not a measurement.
{"formula": "TiNi2Ru", "space_group": "P4/mmm", "property": "optical response and colour of a metal", "method": {"name": "r²SCAN", "program": "dft", "known_error": "In our tests on 21 metals, its reflectance near 633 nm missed the measured one by 4 percentage points in the median, but by 19 to 28 in copper, TiN and AuAl₂, and in an earlier test by 38 in VN."}, "notes": ["The spectrum is that of independent particles, without local fields or spin–orbit coupling. The free electrons' damping isn't calculated, but taken as 0.1 eV. The transitions between bands are smeared by 0.1 eV, and their lifetimes, which would smooth peaks and dips, are left out.", "A reflectance is a flat surface's at normal incidence, and the colour is that of its mirror reflection in daylight. They and ε are means over polarisations. The film is free-standing and has that mean ε, and the sunlight is AM1.5G. The sphere is far smaller than the wavelength, and a value for a range is a mean over photon energy.", "These are the figures of the magnetic order that is given, and can change much with that order. The plasma energy and colour can be far off if the moments are false.", "The lowest plasmon is taken as the first energy at which ε₁ rises through zero with an ε₂ under 2, or under 5 if that zero is sharp. The strongest peak of energy loss can lie far higher. Over 8 eV ε₁ often grazes zero, so the plasmon can be many eV wide, and another zero could have counted. Its energy hasn't been tested against measurement.", "The remaining notes are on the crystal's structure and ground state.", "r²SCAN can give a metal moments that are too large, or that the real one lacks, and can choose the wrong order."], "caution": "The crystal's structure or ground state is in some doubt; see the notes after the results.", "values": {"unscreened_plasma_energy_of_free_electrons_eV": 4.54, "least_unscreened_plasma_energy_over_polarisations_eV": 4.38, "polarisation_of_plasmon_and_onset": "none, as they are those of the mean ε", "lowest_plasmon_eV": 11.85, "interband_onset_eV": null, "reflectance_percent": {"450 nm": 65, "550 nm": 65, "633 nm": 65, "650 nm": 65}, "permittivity_at_633_nm": {"ε1": 4.7, "ε2": 47}, "interband_ε2": {"0.5 eV": 42, "0.75 eV": 28, "1 eV": 31, "1.25 eV": 46, "1.5 eV": 45, "2 eV": 45, "3 eV": 24, "5 eV": 8.8}, "colour_CIELAB": {"L*": 85, "a*": -1, "b*": 0, "C*": 1}, "sunlight_absorbed_by_an_opaque_piece_percent": 36, "daylight_through_a_10_nm_film_percent": 9, "width_of_hyperbolic_range_eV": 0.0, "absorption_of_a_small_sphere_in_water_um2_per_um3": {"400 to 700 nm": 7.8, "700 to 1350 nm": 2.7}, "mean_interband_ε2_from_800_to_2500_nm": 37}, "structure": {"cell": {"a": 3.614, "c": 3.788}, "sites": [["Ti", "1a", 0, 0, 0], ["Ni", "2e", 0, 0.5, 0.5], ["Ru", "1c", 0.5, 0.5, 0]], "relaxed_in": "r²SCAN", "starting_structure": "a calculated one from the Alexandria database"}, "ground_state": {"method": "r²SCAN", "program": "dft", "energy_above_hull_meV_per_atom": 70, "magnetic_order": "ferromagnetic"}, "notes_on_the_results": {"notes": ["The free electrons' plasma energy is 4.54 eV (4.4 across c and 4.8 along c). The mean ε₁ first rises through zero at 0.73 eV, but with an ε₂ of 33 that is too damped to count as a plasmon. The lowest zero that is sharp, or has little loss, is the plasmon at 11.85 eV.", "Up to 8 eV, the mean ε₂ of the transitions between bands has a local peak of 48 at 1.4 eV. It is already over 1 at 0.3 eV, the lowest energy that is looked at, so no onset is given. A clear window, in which it stays under 1 just above the plasmon, is looked for only where the plasmon lies under 5 eV.", "At 633 nm, by axis, ε is 8.7 + 51i across c and −3.2 + 38i along c.", "The absorption of a small sphere of it in water has no strong, clear peak between 0.5 and 5 eV, but rises to 55 μm² per μm³ by 5 eV. The sphere's plasmon needs ε₁ near −3.5 and a small ε₂.", "From 1.90 eV to 2.14 eV, ε₁ is negative for one polarisation and positive for another, and that is the widest of several such stretches. But to count as hyperbolic it has to be larger in size than ε₂ in both, and no such range is 0.05 eV wide. Within that stretch it comes nearest at 2.00 eV, where ε is 6.8 + 51i across c and −4.1 + 35i along c.", "The remaining notes are on the crystal's structure and ground state.", "The ground state leaves out spin–orbit coupling, which is strong on Ru, and can change or remove the moments, and with them the order and any gap."]}, "run_times": {"this_property": ["r²SCAN single point with independent-particle optics (4 atoms, 4,056 k-points, 2,028-point k-mesh for the optics, 70 bands, k·p interpolation between the k-points, spin-polarised): 3.0 min on 4 vCPUs (Intel Xeon)."]}}